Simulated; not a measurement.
{"formula": "Ti2CrPd9", "space_group": "P4/mmm", "property": "orbital make-up of the electronic states", "method": {"name": "r²SCAN, with Löwdin's projections of the states", "program": "our DFT code", "known_error": "In our tests on 61 crystals, our DFT code and VASP agreed within 0.05 eV on a centre and 1 point on a share nine times in ten, but another choice of orbitals often changes a share by 10 to 60% of itself, and typically moves a centre by 0.1 eV, or by 0.3 for an early metal's d and 0.7 for a metal's p."}, "notes": ["Our DFT code projects the states on free atoms' orbitals, made orthogonal by Löwdin's method, and our own script averages over energy, so counts and shares are approximate.", "A shell's centre is the mean energy of the middle 80% of its filled states, over all its element's atoms, and its marks are the means around their 10% and 90% points. Its count includes its share of the bonds, so a formally empty shell has one too.", "Energies are from the Fermi level, and states are counted down to −12 eV, or −17 for Ti 3d and Cr 3d. A shell may have gaps between its marks, so its centre is a mean and needn't be a level. Weight in a distant band can pull a mark far out, and the centre too.", "Densities of states are of both spins, and are converged to about 5%, except beside narrow peaks and in dips. Those at the Fermi level are averaged over about 0.1 eV, so beside a steep edge they take in its tail.", "The rest of the states lies in shells that aren't named, such as most elements' outer s, or in no orbital, as between the atoms. Most metals' empty p shells aren't projected on, so their neighbours' counts and shares take in part of that weight.", "The remaining notes are on the crystal's structure and ground state.", "r²SCAN can give a metal moments that are too large, or that the real one lacks, and can choose the wrong order."], "caution": "The crystal's structure or ground state is in some doubt; see the notes after the results.", "values": {"filled_shells": {"Ti 3d": {"electrons_per_atom": 2.6, "centre_eV": -2.58, "lower_mark_eV": -4.9, "upper_mark_eV": -0.4}, "Cr 3d": {"electrons_per_atom": 4.8, "centre_eV": -1.57, "lower_mark_eV": -4.1, "upper_mark_eV": -0.2}, "Pd 4d": {"electrons_per_atom": 9.3, "centre_eV": -3.04, "lower_mark_eV": -4.9, "upper_mark_eV": -1.0}}, "states_at_the_fermi_level_per_eV_per_atom": 0.65, "mean_states_per_eV_per_atom_in_ranges_from_the_fermi_level": {"−1.5 to 0 eV": 1.07, "−0.3 to 0 eV": 0.95, "0 to 0.3 eV": 0.36, "0 to 1.5 eV": 0.83}, "shares_at_the_fermi_level_percent": {"Pd 4d": 44, "Ti 3d": 19, "Cr 3d": 19, "the rest": 19}, "states_at_the_fermi_level_per_eV_per_atom_of_its_element": {"Ti 3d": 0.74, "Cr 3d": 1.44, "Pd 4d": 0.38}}, "structure": {"cell": {"a": 3.897, "c": 11.7}, "sites": [["Ti", "2g", 0, 0, 0.3299], ["Cr", "1a", 0, 0, 0], ["Pd", "1c", 0.5, 0.5, 0], ["Pd", "2e", 0, 0.5, 0.5], ["Pd", "2h", 0.5, 0.5, 0.3357], ["Pd", "4i", 0, 0.5, 0.1714]], "relaxed_in": "r²SCAN", "starting_structure": "a calculated one from the Alexandria database"}, "ground_state": {"method": "r²SCAN", "program": "our DFT code", "energy_above_hull_meV_per_atom": 0, "magnetic_order": "antiferromagnetic", "kind_of_order_is_decided_in_this_method": false}, "notes_on_the_results": {"notes": ["Within 1.5 eV of the Fermi level the density of states, per eV and atom and averaged over about 0.1 eV, is highest (1.87) at +1.20 eV. Within 1.5 eV of the Fermi level it is lowest (0.22) at +0.60 eV.", "The remaining notes are on the crystal's structure and ground state.", "The magnetic order is undecided, since the lowest states are too close to rank with confidence.", "A non-collinear magnetic order, of which none was calculated, is likely to be lower."]}, "run_times": {"this_property": ["Our DFT code, r²SCAN single point with density of states (24 atoms, 7×7×7 k-mesh, 12×12×12 k-mesh for the density of states, spin-polarised): 2.5 min on 16 vCPUs (AMD EPYC)."]}}